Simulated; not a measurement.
{"formula": "Cs3MgMn2Cl9", "space_group": "R3m", "property": "refractive index and optical absorption", "method": {"name": "r²SCAN+U+rVV10 by independent particles, moved to HSE06's gap, without excitons, local fields, phonons or spin–orbit coupling", "program": "dft", "known_error": "We have no test on magnets, and in our tests on 54 other crystals with direct gaps over 1.2 eV, it missed the refractive index measured below the gap by 3% on average."}, "notes": ["In a magnet one shift for all transitions is crude, and those within an ion's own shell, which colour many such crystals, are missing.", "The onsets share the error of HSE06's gap. We have no test on such salts of divalent manganese, and in our tests on ten ionic halides without moments, to which it gave 4 to 6 eV, HSE06 was 1.1 to 2.6 eV narrower than the measured band gap.", "The remaining notes are on the crystal's structure and ground state.", "In our tests on five chlorides and bromides, the gap in r²SCAN with a U was up to 1.5 eV too narrow.", "r²SCAN+U+rVV10 can choose the wrong magnetic order, or give one to a crystal that really has none."], "caution": "Some of these results are doubtful; see the notes after them.", "values": {"refractive_index_at_long_wavelengths": 1.73, "electronic_permittivity": 2.98, "refractive_index_at_589_nm": 1.75, "refractive_index_at_589_nm_by_polarisation": {"across c": 1.75, "along c": 1.76}, "birefringence_at_long_wavelengths": 0.01, "birefringence_at_589_nm": 0.011, "abbe_number": 47, "onset_of_direct_absorption_at_1_per_μm_eV": 5.41, "onset_above_band_gap_eV": 0.03, "onset_of_direct_absorption_at_10_per_μm_eV": 6.63, "direct_absorption_at_589_nm_per_μm": 0, "efficiency_of_an_ideal_solar_cell_0.5_μm_thick_by_direct_absorption_percent": 0.0}, "structure": {"cell": {"a": 7.218, "c": 27.1}, "sites": [["Cs", "3a", 0, 0, 0], ["Cs", "3a", 0, 0, 0.2197], ["Cs", "3a", 0, 0, 0.4387], ["Mg", "3a", 0, 0, 0.6043], ["Mn", "3a", 0, 0, 0.7201], ["Mn", "3a", 0, 0, 0.8356], ["Cl", "9b", 0.1602, 0.8398, 0.777], ["Cl", "9b", 0.1652, 0.8348, 0.5532], ["Cl", "9b", 0.1751, 0.8249, 0.3284]], "relaxed_in": "r²SCAN+U+rVV10 (U = 1.7 eV on Mn)", "starting_structure": "a calculated one, made by putting other elements into a structure from the Materials Project or the Crystallography Open Database and relaxing it with the learned potential PET-OMat"}, "ground_state": {"method": "r²SCAN+U+rVV10", "program": "dft", "energy_above_hull_meV_per_atom": 2, "magnetic_order": "antiferromagnetic"}, "notes_on_the_results": {"notes": ["Every transition is moved up by 0.90 eV, which makes the least direct gap 5.40 eV, as in HSE06. That is also its band gap, to within 0.02 eV.", "The transition across r²SCAN+U+rVV10's least direct gap is weak: its Kane energy 2|p|²/m is 0.07 eV, as a mean over polarisations (0.11 across c and 0.00 along c). The first transition at that point whose mean Kane energy is 1 eV or more lies 1.60 eV higher.", "Some polarisation reaches 1 per μm at 5.40 eV, and at 5.50 eV all of them do, a spread of 0.10 eV. By axis, it is first reached at 5.40 eV across c and 5.50 eV along c. In between, the strongest absorption falls back to 2.0 per μm, at 5.49 eV.", "Up to 12 eV, the mean ε₂, smoothed by 0.1 eV, has a peak of 4.2 at 9.8 eV.", "The order of its spins splits polarisations that the given structure makes alike, so the spread of the onsets is unsure, and the birefringence may owe something to that order."]}, "run_times": {"this_property": ["HSE06 single point with band energies (30 atoms, 9 k-points, bands at 6 k-points, spin-polarised): 3.0 min on 32 vCPUs (Intel Xeon).", "r²SCAN+U+rVV10 single point with independent-particle optics (30 atoms, 64 k-points, 295 bands, k·p interpolation between the k-points, spin-polarised): 2.8 min on 16 vCPUs (AMD EPYC).", "r²SCAN+U+rVV10 single point with independent-particle optics (30 atoms, 64 k-points, 1 k-point for the optics, 91 empty bands, spin-polarised): 2.7 min on 16 vCPUs (Intel Xeon).", "Together these used 3.0 vCPU-hours."]}}